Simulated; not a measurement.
{"formula": "AgNI", "space_group": "P2_1/c", "property": "Bader charges", "method": {"name": "r²SCAN+rVV10, with Bader's analysis of the density", "program": "our DFT code", "known_error": "In our tests on over 100 crystals, our DFT code's and VASP's mean charges of an element differed by 0.01 e in the median, and by about 0.3 e at most, in perchlorates, where our DFT code's match a calculation with all the electrons."}, "notes": ["A Bader charge is not an oxidation state: in a salt it's usually smaller, and in an alloy it also counts how the atoms share the space.", "Our own script averages the atoms' charges, and gives any maximum of the density on a bond between two like atoms of a non-metal or metalloid to those atoms.", "The values leave out spin–orbit coupling.", "The remaining notes are on the crystal's structure and ground state.", "r²SCAN+rVV10 puts Cu's and Ag's filled d levels too high, so such a compound's gap is typically 1 to 2 eV too narrow, and can close.", "With spin–orbit coupling a gap in r²SCAN+rVV10 is usually too narrow, so it needn't be nearer the real one than the gap without."], "values": {"mean_charges_e": {"Ag": 0.32, "N": -0.02, "I": -0.3}, "mean_basin_volumes_Å3": {"Ag": 20.3, "N": 19.4, "I": 41.6}}, "structure": {"cell": {"a": 10.244, "b": 4.226, "c": 7.973, "beta": 100.11}, "sites": [["Ag", "4e", 0.0659, 0.144, 0.3732], ["N", "4e", 0.4815, 0.1018, 0.4604], ["I", "4e", 0.1935, 0.607, 0.6213]], "relaxed_in": "r²SCAN+rVV10", "starting_structure": "a calculated one from the Alexandria database"}, "ground_state": {"method": "r²SCAN+rVV10", "program": "our DFT code", "energy_above_hull_meV_per_atom": 23, "magnetic_order": "none"}, "notes_on_the_results": {"notes": ["The basins leave out 4% of the cell, where the density is under 0.001 electrons per bohr³."]}, "run_times": {"this_property": ["Our DFT code, r²SCAN+rVV10 single point with Bader charges (12 atoms, 120 k-points): 24 s on 16 vCPUs (Intel Xeon)."]}}